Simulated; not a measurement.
{"formula": "Zr2AgAl", "space_group": "Pmmm", "property": "Bader charges", "method": {"name": "r²SCAN, with Bader's analysis of the density", "program": "our DFT code", "known_error": "In our tests on over 100 crystals, our DFT code's and VASP's mean charges of an element differed by 0.01 e in the median, and by about 0.3 e at most, in perchlorates, where our DFT code's match a calculation with all the electrons."}, "notes": ["A Bader charge is not an oxidation state: in a salt it's usually smaller, and in an alloy it also counts how the atoms share the space.", "Our own script averages the atoms' charges, and gives any maximum of the density on a bond between two like atoms of a non-metal or metalloid to those atoms.", "Electrons between the atoms, as in an electride, count as an atom's unless the density has a maximum there."], "structure": {"cell": {"a": 3.199, "b": 4.202, "c": 5.803}, "sites": [["Zr", "2q", 0, 0, 0.2527], ["Ag", "1f", 0.5, 0.5, 0], ["Al", "1h", 0.5, 0.5, 0.5]], "relaxed_in": "r²SCAN", "starting_structure": "a calculated one from the Alexandria database"}, "values": {"mean_charges_e": {"Zr": 0.96, "Ag": -1.37, "Al": -0.55}, "mean_basin_volumes_Å3": {"Zr": 17.1, "Ag": 23.9, "Al": 19.9}}, "ground_state": {"method": "r²SCAN", "program": "our DFT code", "energy_above_hull_meV_per_atom": 102, "magnetic_order": "none"}, "run_times": {"this_property": ["Our DFT code, r²SCAN single point with Bader charges (4 atoms, 2,640 k-points): 20 s on 4 vCPUs (AMD EPYC)."]}}